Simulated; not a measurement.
{"formula": "Pr2Ir2O7", "space_group": "Fd-3m", "property": "band gap", "method": {"name": "HSE06, without phonons or spin–orbit coupling", "program": "our DFT code", "known_error": "In our one test on a magnet of a 4d or 5d metal HSE06's gap was about 2 eV wider than the measured one, and in 44 magnetic insulators of 3d metals it missed by 0.7 eV on average."}, "notes": ["Whether the gap is direct is judged in the zone of the magnetic cell, which is twice as large as the crystal's primitive cell and folds its bands.", "Real 4f levels can lie within the gap, and absorb light below it.", "HSE06 with spin–orbit coupling isn't set up here for magnets.", "Spin–orbit coupling, which is left out, may change this gap.", "An atomic sphere holds only a third to three quarters of a 4d or 5d ion's spin.", "The remaining notes are on the crystal's structure and ground state.", "Pr is calculated as trivalent, with its 4f electrons held in the core, so their moment and levels are left out. Its PAW file is pslibrary's, regenerated with an added f projector that was set by agreement with VASP.", "Without a U, r²SCAN can turn an insulating oxide or halide with moments into a metal.", "r²SCAN can give a metal moments that are too large, or that the real one lacks, and can choose the wrong order."], "caution": "Some of these results are doubtful; see the notes after them.", "values": {"band_gap_eV": 0.73, "gap_type": "indirect", "least_direct_gap_eV": 0.87, "band_gap_with_spin_orbit_eV": null, "sizes_of_the_largest_moments_within_atomic_spheres_μB": {"Ir": 0.53}}, "structure": {"origin_choice": 2, "cell": {"a": 10.446}, "sites": [["Pr", "16c", 0, 0, 0], ["Ir", "16d", 0.5, 0.5, 0.5], ["O", "8a", 0.125, 0.125, 0.125], ["O", "48f", 0.4201, 0.125, 0.125]], "relaxed_in": "r²SCAN", "starting_structure": "a calculated one from the Materials Project"}, "ground_state": {"method": "r²SCAN", "program": "our DFT code", "energy_above_hull_meV_per_atom": 13, "band_gap_eV": 0.0, "magnetic_order_without_4f_moments": "antiferromagnetic", "kind_of_order_is_decided_in_this_method": false}, "notes_on_the_results": {"notes": ["HSE06's state is the lower of two that were found with the d or f orbitals filled differently, by 15 meV per atom.", "HSE06 can hold up moments and open a false gap in a compound of a 4d or 5d metal that is really a metal, as many ruthenates and molybdates are.", "The structure was relaxed as a metal's, since r²SCAN leaves it no gap.", "The remaining notes are on the crystal's structure and ground state.", "The magnetic order is undecided, since the lowest states are too close to rank with confidence.", "The ground state leaves out spin–orbit coupling, which is strong on Ir, and can change or remove the moments, and with them the order and any gap.", "A further run with spin–orbit coupling ended with markedly other moments than the ground state's, which may or may not be the coupling's doing."]}, "run_times": {"this_property": ["Our DFT code, HSE06 single point with band energies, 3 runs (44 atoms, 32 k-points, spin-polarised): from 29 min to 48 min (both of those: bands at 3 k-points) on 32 vCPUs (AMD EPYC), summing to 1.9 h.", "Our DFT code, PBEsol+U single point, 6 runs (44 atoms, 4 k-points, spin-polarised): 22 s to 7.1 min each on 4 vCPUs (AMD EPYC), summing to 17 min.", "Our DFT code, PBEsol+U search for the lowest filling of the orbitals (44 atoms, 4 k-points, spin-polarised, light settings): 10 min on 16 vCPUs (AMD EPYC).", "Together these used 65 vCPU-hours."]}}